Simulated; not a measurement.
{"formula": "LiEuSb", "space_group": "Pnma", "property": "magnetic moments under pressure", "method": {"name": "r²SCAN+rVV10, from cells of slightly less and more volume with the shape and atoms relaxed, at 0 K", "program": "dft", "known_error": "In our tests of r²SCAN on three strongly magnetic metals, the net moment's fall with pressure was within 12% of the measured one in two of them, but three times too small in YFe₂, and in 29 crystals whose d ln m/d ln V was 1 or more, another meta-GGA found no magnetic order in half, and typically differed by a factor of two in the rest."}, "notes": ["The values leave out spin–orbit coupling.", "The remaining notes are on the crystal's structure and ground state.", "r²SCAN can make the volume of a compound of divalent Eu 5% too small."], "caution": "The crystal's structure or ground state is in some doubt; see the notes after the results.", "values": {"log_moment_slope_with_log_volume": -0.01, "hydrostatic_bulk_modulus_GPa": 38.5}, "structure": {"cell": {"a": 7.79, "b": 4.749, "c": 8.296}, "sites": [["Li", "4c", 0.164, 0.25, 0.0772], ["Eu", "4c", 0.0034, 0.25, 0.7118], ["Sb", "4c", 0.2737, 0.25, 0.4078]], "relaxed_in": "r²SCAN+rVV10", "starting_structure": "a calculated one from the Materials Project"}, "ground_state": {"method": "r²SCAN+rVV10", "program": "dft", "energy_above_hull_meV_per_atom": 0, "magnetic_order": "ferromagnetic"}, "notes_on_the_results": {"notes": ["With 2% less and more volume (steps of 0.02 in ln V), and the shape and atoms relaxed, in the same magnetic order, the pressure changes by +0.80 and −0.74 GPa, which is a bulk modulus of 38.5 GPa. Each 1% of volume changes a by 0.37%, b by 0.24% and c by 0.39%.", "The integral of the spin density's size, which is 2.41 μB per atom, changes by +0.02% when squeezed and by −0.02% when stretched, so d ln m/d ln V is −0.01. The net moment doesn't change.", "The remaining notes are on the crystal's structure and ground state.", "r²SCAN puts europium's filled 4f states too high, which often closes a gap, and then makes its magnetic order unreliable. In that functional the crystal's electrons nearly fill whole bands, so the real one may well be a semiconductor.", "Spin–orbit coupling takes the ground state's density of states at the Fermi level from 0.15 to 0.70 per eV per atom. So large a change may come from a sharp peak, and is then unreliable.", "r²SCAN+rVV10 can choose the wrong magnetic order in a metal."]}, "run_times": {"this_property": ["r²SCAN+rVV10 relaxation in a fixed cell, 8 runs (12 atoms, 300 k-points, spin-polarised): from 24 s (1 step) to 46 s (3 steps) on 16 vCPUs (AMD EPYC), summing to 4.7 min."]}}